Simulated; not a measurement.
{"formula": "Ti3Co4Al", "space_group": "P4/mmm", "property": "magnetic moments under pressure", "method": {"name": "r²SCAN, from cells of slightly less and more volume with the shape and atoms relaxed, at 0 K", "program": "dft", "known_error": "In our tests of r²SCAN on three strongly magnetic metals, the net moment's fall with pressure was within 12% of the measured one in two of them, but three times too small in YFe₂, and in 29 crystals whose d ln m/d ln V was 1 or more, another meta-GGA found no magnetic order in half, and typically differed by a factor of two in the rest."}, "notes": ["The remaining notes are on the crystal's structure and ground state.", "r²SCAN puts the magnetic metals Cr, Fe and Co too low in energy beside many of their compounds, so one that has been made can seem unstable, most of all where that element is among its competing phases.", "r²SCAN can give a metal moments that are too large, or that the real one lacks, and can choose the wrong order."], "values": {"log_moment_slope_with_log_volume": 1.99, "hydrostatic_bulk_modulus_GPa": 168}, "structure": {"cell": {"a": 4.175, "c": 5.901}, "sites": [["Ti", "1a", 0, 0, 0], ["Ti", "1b", 0, 0, 0.5], ["Ti", "1c", 0.5, 0.5, 0], ["Co", "4i", 0, 0.5, 0.247], ["Al", "1d", 0.5, 0.5, 0.5]], "relaxed_in": "r²SCAN", "starting_structure": "a calculated one from the Alexandria database"}, "ground_state": {"method": "r²SCAN", "program": "dft", "energy_above_hull_meV_per_atom": 17, "magnetic_order": "ferromagnetic"}, "notes_on_the_results": {"notes": ["With 2% less and more volume (steps of 0.02 in ln V), and the shape and atoms relaxed, in the same magnetic order, the pressure changes by +3.52 and −3.22 GPa, which is a bulk modulus of 168 GPa. Each 1% of volume changes a by 0.33% and c by 0.35%.", "The integral of the spin density's size, which is 0.85 μB per atom, changes by −3.93% when squeezed and by +4.03% when stretched, so d ln m/d ln V is 1.99. The net moment changes by −0.004 and +0.002 μB per formula unit."]}, "run_times": {"this_property": ["r²SCAN relaxation in a fixed cell, 5 runs (8 atoms, 864 k-points, spin-polarised): from 8 s (1 step) to 17 s (3 steps) on 16 vCPUs, summing to 64 s."]}}